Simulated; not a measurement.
{"formula": "YAgSnSe3", "space_group": "Cmcm", "property": "phonon spectrum", "method": {"name": "harmonic phonons by finite displacements in r²SCAN", "program": "Our DFT code for the forces and phonopy 4.13 for the interpolation, with our own scripts for the force constants and sums", "known_error": "In our tests of r²SCAN, 11 of 136 crystals with a measured structure had an imaginary mode, and in 7 crystals whose lowest mode was at 20i to 73i cm⁻¹, VASP's lay within 9 cm⁻¹ of it."}, "notes": ["The force constants are from frozen waves at 6 distinct wavevectors, on a superlattice that is at least 8 Å across.", "The LO–TO splitting is from Born charges and ε∞ found by perturbation theory in our DFT code with r²SCAN.", "The optical frequencies at Γ are without the shift of the longitudinal modes.", "The zone's boundary is listed only where a wave doubles the cell.", "The dispersion's lines are in the reciprocal axes of the conventional cell, and run from Γ up to the wave that doubles the primitive cell. A point with * is interpolated, which is least sure for the lowest branches, and can make a real mode imaginary. At ζ = 0 the longitudinal modes have their shift for that direction. On a superlattice under 10 Å across, a low mode with * can be off by half or more, as one was in our test of HfVGe.", "A negative frequency is an imaginary one.", "Wavevectors q are in the reciprocal axes of the conventional cell. After ≡ comes the shortest equivalent one.", "The values leave out spin–orbit coupling.", "The remaining notes are on the crystal's structure and ground state.", "r²SCAN puts Cu's and Ag's filled d levels too high, so such a compound's gap is typically 0.6 to 1.1 eV too narrow, and can close."], "caution": "Some of these results are doubtful; see the notes after them.", "structure": {"cell": {"a": 4.114, "b": 13.544, "c": 10.736}, "sites": [["Ag", "4c", 0, 0.4705, 0.25], ["Y", "4a", 0, 0, 0], ["Sn", "4c", 0, 0.7569, 0.25], ["Se", "4c", 0, 0.0962, 0.25], ["Se", "8f", 0, 0.3569, 0.0562]], "relaxed_in": "r²SCAN", "starting_structure": "a calculated one from the Open Quantum Materials Database"}, "values": {"has_imaginary_modes": true, "most_imaginary_frequency_cm-1": -68, "most_imaginary_at": "Γ", "highest_frequency_cm-1": 214, "optical_frequencies_at_gamma_cm-1": [-68, -58, -35, 40, 41, 49, 52, 58, 63, 66, 70, 75, 80, 86, 105, 113, 115, 126, 126, 128, 134, 134, 146, 147, 149, 149, 151, 160, 181, 182, 184, 186, 188], "highest_longitudinal_frequency_at_gamma_cm-1": 214, "frequencies_at_zone_boundary_cm-1": {"q = (0, 0, 1/2)": [-61, -61, -10, -10, 31, 31, 41, 41, 61, 61, 62, 62, 67, 67, 79, 79, 96, 96, 110, 110, 124, 124, 134, 134, 146, 146, 147, 147, 160, 160, 181, 181, 184, 184, 188, 188], "q = (1, 0, 0) ≡ (0, 1, 0)": [-57, -51, -29, 17, 28, 41, 48, 50, 54, 55, 60, 62, 62, 66, 78, 87, 100, 105, 108, 109, 127, 131, 134, 135, 141, 145, 145, 146, 151, 151, 161, 174, 174, 174, 198, 214], "q = (1, 0, 1/2) ≡ (0, 1, 1/2)": [-53, -53, -3, -3, 42, 42, 53, 53, 56, 56, 58, 58, 68, 68, 78, 78, 98, 98, 107, 107, 124, 124, 134, 134, 142, 142, 143, 143, 158, 158, 168, 168, 176, 176, 204, 204], "q = (1/2, 1/2, 0)": [-44, -40, 18, 28, 35, 52, 55, 58, 59, 62, 65, 69, 75, 77, 79, 100, 109, 112, 114, 115, 126, 128, 135, 142, 145, 147, 150, 152, 154, 165, 167, 169, 174, 178, 190, 191], "q = (1/2, 1/2, 1/2)": [-40, -40, 23, 23, 41, 41, 57, 57, 63, 63, 66, 66, 75, 75, 100, 100, 105, 105, 113, 113, 125, 125, 141, 141, 146, 146, 152, 152, 160, 160, 168, 168, 175, 175, 191, 191]}, "dispersion_cm-1": {"(ζ, 0, 0)": {"ζ = 0": [-58, -35, 0, 0, 0, 40, 41, 46, 49, 52, 58, 64, 66, 70, 75, 80, 86, 105, 113, 115, 126, 126, 128, 135, 146, 147, 149, 149, 151, 160, 181, 182, 185, 186, 188, 198], "ζ = 1/2*": [-45, -39, 16, 32, 42, 42, 53, 59, 63, 63, 65, 69, 75, 77, 78, 99, 108, 111, 113, 114, 126, 132, 135, 142, 144, 147, 150, 152, 153, 165, 167, 169, 174, 178, 190, 191], "ζ = 1": [-57, -51, -29, 17, 28, 41, 48, 50, 54, 55, 60, 62, 62, 66, 78, 87, 100, 105, 108, 109, 127, 131, 134, 135, 141, 145, 145, 146, 151, 151, 161, 174, 174, 174, 198, 214]}, "(0, ζ, 0)": {"ζ = 0": [-68, -58, -35, 0, 0, 0, 40, 41, 49, 52, 58, 63, 70, 73, 80, 86, 105, 113, 114, 115, 126, 126, 130, 134, 135, 146, 147, 149, 151, 160, 160, 181, 182, 185, 186, 214], "ζ = 1/2*": [-60, -57, -26, -16, 30, 33, 38, 41, 56, 57, 57, 62, 66, 69, 71, 87, 105, 111, 111, 112, 127, 128, 134, 135, 135, 144, 145, 146, 152, 158, 161, 178, 178, 178, 194, 214], "ζ = 1": [-57, -51, -29, 17, 28, 41, 48, 50, 54, 55, 60, 62, 62, 66, 78, 87, 100, 105, 108, 109, 127, 131, 134, 135, 141, 145, 145, 146, 151, 151, 161, 174, 174, 174, 198, 214]}, "(0, 0, ζ)": {"ζ = 0": [-68, -58, 0, 0, 0, 30, 40, 41, 52, 58, 63, 66, 70, 71, 75, 80, 87, 105, 113, 115, 126, 128, 134, 135, 146, 146, 147, 149, 149, 160, 181, 182, 182, 185, 188, 189], "ζ = 1/4*": [-66, -58, -11, 15, 17, 28, 43, 44, 49, 60, 63, 65, 69, 69, 76, 80, 89, 106, 108, 114, 125, 125, 134, 135, 146, 147, 147, 147, 156, 160, 181, 182, 183, 184, 188, 189], "ζ = 1/2": [-61, -61, -10, -10, 31, 31, 41, 41, 61, 61, 62, 62, 67, 67, 79, 79, 96, 96, 110, 110, 124, 124, 134, 134, 146, 146, 147, 147, 160, 160, 181, 181, 184, 184, 188, 188]}}, "density_of_states": {"bin_width_cm-1": 20, "percent_of_modes": [2, 5, 11, 15, 5, 10, 10, 16, 11, 6, 1], "percent_imaginary": 6.9}, "mean_frequency_cm-1": null, "zero_point_energy_meV_per_atom": null, "vibrational_entropy_J_per_K_mol_atoms": null, "isochoric_heat_capacity_J_per_K_mol_atoms": null}, "ground_state": {"method": "r²SCAN", "program": "our DFT code", "energy_above_hull_meV_per_atom": 91, "magnetic_order": "none"}, "notes_on_the_results": {"notes": ["There are imaginary modes at 6 of the 6 wavevectors that were calculated. The lowest calculated mode is 68i cm⁻¹ at Γ. It has 67% of its kinetic energy on Sn and 27% on Se, and moves the atoms mostly along a. Sn moves furthest. So the crystal would distort at 0 K, unless zero-point motion prevents it. Heat can make such a structure stable, which harmonic phonons can't show.", "The sums over the modes don't count as values, since they need every mode to be real. With every imaginary mode, which is 6.9% of all, taken as a real one of the same size, the sums over the zone give a mean frequency of 106 cm⁻¹, a zero-point energy of 19.7 meV per atom, and at 298 K an entropy of 46.1 and a heat capacity of 24.3 J/(K·mol of atoms)."]}, "run_times": {"this_property": ["Our DFT code, r²SCAN single point (12 atoms, 96 k-points): 26 s on 4 vCPUs (Intel Xeon).", "Our DFT code, r²SCAN single point, 54 runs: from 13 s (12 atoms, 96 k-points) to 96 s (24 atoms, 48 k-points) on 16 vCPUs (Intel Xeon), summing to 39 min.", "Our DFT code, r²SCAN DFPT permittivity and Born charges with their ground state (12 atoms, 81 k-points, 300-point k-mesh for the density and further k-points of its own for the field's response): 3.3 min on 16 vCPUs (Intel Xeon).", "phonopy, phonon spectrum and thermal properties from given force constants (12 atoms): 3 s on 4 vCPUs (AMD EPYC).", "phonopy, phonon density of states from given force constants (12 atoms): 2 s on 4 vCPUs (AMD EPYC).", "phonopy, phonon dispersion from given force constants (12 atoms): 1 s on 4 vCPUs (AMD EPYC).", "Together these used 11 vCPU-hours."]}}